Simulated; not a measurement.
{"formula": "Sr3PtIn", "space_group": "C2/m", "property": "orbital make-up of the electronic states", "method": {"name": "r²SCAN, with Löwdin's projections of the states", "program": "our DFT code", "known_error": "In our tests on 61 crystals, our DFT code and VASP agreed within 0.05 eV on a centre and 1 point on a share nine times in ten, but another choice of orbitals often changes a share by 10 to 60% of itself, and typically moves a centre by 0.1 eV, or by 0.3 for an early metal's d and 0.7 for a metal's p."}, "notes": ["Our DFT code projects the states on free atoms' orbitals, made orthogonal by Löwdin's method, and our own script averages over energy, so counts and shares are approximate.", "A shell's centre is the mean energy of the middle 80% of its filled states, over all its element's atoms, and its marks are the means around their 10% and 90% points. Its count includes its share of the bonds, so a formally empty shell has one too.", "Energies are from the Fermi level, and states are counted down to −12 eV, or −17 for In 5s and In 5p. A shell may have gaps between its marks, so its centre is a mean and needn't be a level. Weight in a distant band can pull a mark far out, and the centre too.", "Densities of states are of both spins, and are converged to about 5%, except beside narrow peaks and in dips. Those at the Fermi level are averaged over about 0.1 eV, so beside a steep edge they take in its tail.", "The rest of the states lies in shells that aren't named, such as most elements' outer s, or in no orbital, as between the atoms. Most metals' empty p shells aren't projected on, so their neighbours' counts and shares take in part of that weight.", "The empty d shell of Sr is projected on for the shares, and not for the counts.", "The d shell of Sr is wide enough to take in part of the neighbours' states, so its weight at the Fermi level can be too high.", "These states are calculated without spin–orbit coupling, which would split In 5p and Pt 5d."], "structure": {"cell": {"a": 16.665, "b": 4.678, "c": 10.799, "beta": 122.63}, "sites": [["Sr", "4i", 0.0988, 0, 0.4514], ["Sr", "4i", 0.3311, 0, 0.1875], ["Sr", "4i", 0.3612, 0, 0.7848], ["Pt", "4i", 0.2708, 0, 0.4204], ["In", "4i", 0.066, 0, 0.9314]], "relaxed_in": "r²SCAN", "starting_structure": "a calculated one from the Alexandria database"}, "values": {"filled_shells": {"Pt 5d": {"electrons_per_atom": 9.5, "centre_eV": -2.75, "lower_mark_eV": -3.4, "upper_mark_eV": -2.0}, "In 5s": {"electrons_per_atom": 1.6, "centre_eV": -5.12, "lower_mark_eV": -6.2, "upper_mark_eV": -2.7}, "In 5p": {"electrons_per_atom": 2.9, "centre_eV": -1.07, "lower_mark_eV": -3.0, "upper_mark_eV": -0.3}}, "states_at_the_fermi_level_per_eV_per_atom": 0.52, "mean_states_per_eV_per_atom_in_ranges_from_the_fermi_level": {"−1.5 to 0 eV": 0.55, "−0.3 to 0 eV": 0.5, "0 to 0.3 eV": 0.6, "0 to 1.5 eV": 0.83}, "shares_at_the_fermi_level_percent": {"Sr 4d": 49, "In 5p": 29, "Pt 5d": 3, "In 5s": 1, "the rest": 18}, "states_at_the_fermi_level_per_eV_per_atom_of_its_element": {"Sr 4d": 0.42, "Pt 5d": 0.065, "In 5s": 0.038, "In 5p": 0.76}}, "ground_state": {"method": "r²SCAN", "program": "our DFT code", "energy_above_hull_meV_per_atom": 94, "magnetic_order": "none"}, "notes_on_the_results": {"notes": ["Within 1.5 eV of the Fermi level the density of states, per eV and atom and averaged over about 0.1 eV, is highest (1.08) at +1.30 eV. Within 1.5 eV of the Fermi level it is lowest (0.47) at −1.10 eV."]}, "run_times": {"this_property": ["Our DFT code, r²SCAN single point with density of states, 2 runs (10 atoms, 8×8×8 k-mesh, 15×15×15 k-mesh for the density of states): 2.7 to 2.9 min each on 16 vCPUs (AMD EPYC).", "Of these, the runs added for the analysis of the shells (methods run: r²SCAN) used 43 vCPU-minutes.", "Of these, the runs added for the analysis of the Fermi level (methods run: r²SCAN) used 47 vCPU-minutes.", "A calculation may also rest on runs that weren't added for it."]}}